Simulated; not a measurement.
{"material": "AlN with Mg on 25% of the cation sites and Hf on 25% of the cation sites, with the dopants filling whole columns along c, stress-free", "wanted": "its permittivity, stiffness and piezoelectric constants", "series": ["AlN with 12 Mg on cation sites and 12 Hf on cation sites, in a cell of 48 formula units, stress-free: the dopants' arrangement changes", "AlN with n Mg on cation sites and n Hf on cation sites, in a cell of 48 formula units, with the dopants filling whole columns along c, stress-free: the number n changes"], "method": "Plane-wave PAW DFT in our DFT code, at 0 K, in a neutral periodic cell of 48 formula units, Al24Mg12Hf12N48, with a smooth cutoff centred at 570 eV (510 in HSE06). Structures were searched with the learned potential PET-MAD, and relaxed on the forces of r²SCAN+rVV10. The cell's a and c are relaxed, and it keeps its hexagonal shape. Values in r²SCAN, PBEsol, LDA and HSE06 are each relaxed again in that functional, on its own lattice. Gaps are between the last filled and the first empty level on four k-points that include Γ, after a search for lower electronic states. Optical permittivities and Born charges are by perturbation theory, on k-points that our DFT code refines. The ions' harmonic response, the stiffness and the Berry phases are by finite differences on the k-point (¼, ¼, ¼), and in HSE06 on those four points.", "definitions": "Permittivities are relative and at fixed strain, stiffnesses are at fixed field, and piezoelectric constants are the proper ones. All are those of one domain, with no part from moving walls, hopping defects or a change of phase. Axis 3 is c, from a cation to the anion that it bonds along c, and the tensors are averaged about it. d33f = e33/C33 and e31f = e31 − e33·C13/C33 are a clamped film's, kt² = e33²/(e33² + ε₀·ε33·C33), and the sound speed is the longitudinal one at open circuit. The effective polar frequency is that at which one vibration with all the Born charges' strength would give the ions' part of the permittivity. The shifts are means along axis 3, for a field or a strain along it, and linearity is tested only there. Coordinations are Hoppe's effective ones.", "known_errors": ["Mean errors of r²SCAN+rVV10 against measurements at room temperature, with marks that were set beforehand: undoped wurtzites' stiffness, 5% on 15 values (mark 10%); undoped wurtzites' piezoelectric constants, 17% on 6 values (mark 20%); undoped wurtzites' static permittivity, 8% on 5 values (mark 15%); AlScN's stiffness, 5% on 14 values (mark 10%) and 8% on 6 changes with doping (mark 50%); AlScN's piezoelectric constants e, 10% on 11 values (mark 20%) and 22% on 2 changes with doping (mark 50%); AlScN's piezoelectric constants d, 13% on 7 values (mark 30%); d33 in wurtzite alloys other than AlScN, 57% on 4 values (mark 30%), which misses; their gain in d33, 37% on 6 changes with doping (mark 50%); AlN alloys' coupling, 36% on 7 values (mark 30%) and 65% on 2 changes with doping (mark 50%), which misses; AlN alloys' sound speed, 6% on 5 values (mark 7%) and 20% on 3 changes with doping (mark 50%); AlN alloys' static permittivity, 19% on 8 values (mark 20%); wurtzites' optical permittivity, 12% on 11 values (mark 10%) and 37% on 5 changes with doping (mark 50%), which misses.", "For AlN and its alloys alone, the sizes were off by these amounts: static permittivity −35 to +15% (9 values); constants e −13 to +24% (14 values); constants d −22 to +28% (9 values); coupling −4 to +94% (7 values); stiffness −16 to +14% (19 values); optical permittivity −6 to −3% (3 values).", "Most alloys' measured values are films' or resonators', and laboratories differ by up to about half, so that error may not all be the method's. Strained films, GaN's piezoelectric constants and hosts other than AlN, GaN and ZnO weren't checked against measurements.", "Against denser k-meshes, in three alloys, the semilocal permittivities, stiffnesses and e33 moved by 0.2% at most, and the shears' e by under 2%.", "In 8 polar cells VASP, along our DFT code's patterns of shifts, differed on average by 12.6% in the ions' part of ε33, 1.2% in e33 and 0.3% in C33.", "In 12 nitride alloys, the standard deviation between two or three quasi-random arrangements was 0 to 8% in e33, 1 to 12% in d33f and 0 to 5% in ε33."], "phases": {"wurtzite": {"static_permittivity_33": {"r²SCAN+rVV10": 16.22, "r²SCAN": 16.38, "PBEsol": 17.69, "LDA": 17.18, "HSE06": 16.49}, "static_permittivity_11": {"r²SCAN+rVV10": 9.0, "r²SCAN": 9.03, "PBEsol": 9.59, "LDA": 9.41, "HSE06": 8.9}, "optical_permittivity_33": {"r²SCAN+rVV10": 5.26, "r²SCAN": 5.22, "PBEsol": 5.8, "LDA": 5.73, "HSE06": 5.04}, "optical_permittivity_11": {"r²SCAN+rVV10": 4.91, "r²SCAN": 4.89, "PBEsol": 5.36, "LDA": 5.31, "HSE06": 4.72}, "e33_C_per_m2": {"r²SCAN+rVV10": 3.01, "r²SCAN": 2.96, "PBEsol": 3.16, "LDA": 3.25, "HSE06": 2.96}, "e31_C_per_m2": {"r²SCAN+rVV10": -0.84, "r²SCAN": -0.81, "PBEsol": -0.87, "LDA": -0.92, "HSE06": -0.82}, "e15_C_per_m2": {"r²SCAN+rVV10": -0.2, "r²SCAN": -0.19, "PBEsol": -0.2, "LDA": -0.21, "HSE06": -0.19}, "d33_pm_per_V": {"r²SCAN+rVV10": 26.2, "r²SCAN": 24.9, "PBEsol": 33.9, "LDA": 34.8, "HSE06": 25.6}, "d31_pm_per_V": {"r²SCAN+rVV10": -9.2, "r²SCAN": -8.6, "PBEsol": -11.8, "LDA": -12.2, "HSE06": -8.9}, "d15_pm_per_V": {"r²SCAN+rVV10": -1.9, "r²SCAN": -1.8, "PBEsol": -2.0, "LDA": -2.0, "HSE06": -1.8}, "d33f_pm_per_V": {"r²SCAN+rVV10": 15.03, "r²SCAN": 14.71, "PBEsol": 17.88, "LDA": 17.75, "HSE06": 14.86}, "e31f_C_per_m2": {"r²SCAN+rVV10": -2.68, "r²SCAN": -2.55, "PBEsol": -3.02, "LDA": -3.2, "HSE06": -2.61}, "thickness_coupling_kt2_percent": {"r²SCAN+rVV10": 24.0, "r²SCAN": 23.1, "PBEsol": 26.5, "LDA": 27.5, "HSE06": 23.2}, "C33_GPa": {"r²SCAN+rVV10": 200, "r²SCAN": 202, "PBEsol": 177, "LDA": 183, "HSE06": 199}, "C11_GPa": {"r²SCAN+rVV10": 292, "r²SCAN": 291, "PBEsol": 275, "LDA": 289, "HSE06": 292}, "C12_GPa": {"r²SCAN+rVV10": 148, "r²SCAN": 144, "PBEsol": 144, "LDA": 154, "HSE06": 146}, "C13_GPa": {"r²SCAN+rVV10": 122, "r²SCAN": 118, "PBEsol": 120, "LDA": 128, "HSE06": 120}, "C44_GPa": {"r²SCAN+rVV10": 107, "r²SCAN": 106, "PBEsol": 100, "LDA": 105, "HSE06": 108}, "sound_speed_along_c_km_per_s": {"r²SCAN+rVV10": 6.93, "r²SCAN": 6.93, "PBEsol": 6.64, "LDA": 6.71, "HSE06": 6.89}, "gap_eV": {"r²SCAN+rVV10": 3.17, "r²SCAN": 3.19, "PBEsol": 2.66, "LDA": 2.62, "HSE06": 3.92}, "lattice_constants_A": {"r²SCAN+rVV10": [3.323, 4.953], "r²SCAN": [3.326, 4.973], "PBEsol": [3.333, 4.934], "LDA": [3.308, 4.882], "HSE06": [3.329, 4.951]}, "what_explains_them_in_r²SCAN+rVV10": {"c_over_a": 1.491, "mean_u": 0.4067, "least_and_most_buckling_of_a_column_A": [0.29, 0.6], "volume_per_cation_site_A3": 23.68, "density_g_per_cm3": 5.484, "by_element": {"Al": {"coordination": 4.0, "bond_A": 1.902, "bader_charge_e": 2.5, "born_charge_11_33_e": [2.64, 2.72], "shift_against_N_pm_per_MV_per_cm": 0.32, "shift_against_N_pm_per_percent_of_strain": 1.35}, "Mg": {"coordination": 3.9, "bond_A": 2.081, "bader_charge_e": 1.7, "born_charge_11_33_e": [1.89, 2.15], "shift_against_N_pm_per_MV_per_cm": 0.48, "shift_against_N_pm_per_percent_of_strain": 1.66}, "Hf": {"coordination": 4.2, "bond_A": 2.075, "bader_charge_e": 2.34, "born_charge_11_33_e": [3.5, 4.32], "shift_against_N_pm_per_MV_per_cm": 0.66, "shift_against_N_pm_per_percent_of_strain": 1.98}, "N": {"coordination": 3.8, "bond_A": 1.972, "bader_charge_e": -2.26, "born_charge_11_33_e": [-2.66, -2.98]}}, "largest_shear_stress_that_the_held_shape_leaves_GPa": 0.3, "effective_polar_frequency_11_33_per_cm": [604, 404], "ions'_part_of_the_permittivity_33": {"linear": 10.96, "between fields of ±1 MV/cm": 10.95}, "with_the_ions_clamped": {"e33_C_per_m2": -0.33, "C33_GPa": 371}, "ions'_part_of_e33_C_per_m2": {"linear": 3.34, "between strains of ±0.5%": 3.34}}}}, "changes": {"from": "AlN with Mg on 25% of the cation sites and Hf on 25% of the cation sites, stress-free", "the wurtzite phase's static permittivity along c": {"r²SCAN+rVV10": 1.66, "r²SCAN": 2.1, "PBEsol": 1.63, "LDA": 0.92, "HSE06": 1.72, "methods_agree_on_the_sign": "yes"}, "the wurtzite phase's e33, in C/m²": {"r²SCAN+rVV10": -0.26, "r²SCAN": -0.16, "PBEsol": -0.35, "LDA": -0.48, "HSE06": -0.35, "methods_agree_on_the_sign": "yes"}, "the wurtzite phase's d33 with its plane clamped, in pm/V": {"r²SCAN+rVV10": -5.89, "r²SCAN": -4.76, "PBEsol": -8.31, "LDA": -9.15, "HSE06": -6.7, "methods_agree_on_the_sign": "yes"}, "the wurtzite phase's thickness coupling kt², in %": {"r²SCAN+rVV10": -10.7, "r²SCAN": -9.4, "PBEsol": -12.8, "LDA": -13.5, "HSE06": -12.1, "methods_agree_on_the_sign": "yes"}, "the wurtzite phase's C33, in GPa": {"r²SCAN+rVV10": 43, "r²SCAN": 42, "PBEsol": 43, "LDA": 45, "HSE06": 46, "methods_agree_on_the_sign": "yes"}}, "r²SCAN+rVV10_structure_of_the_wurtzite_phase": {"cell_A": [[9.968, 0.0, 0.0], [0.0, 11.51, 0.0], [0.0, 0.0, 9.907]], "fractional_positions": {"Al": "0.9934 0.0040 0.0032; 0.1493 0.2476 0.0049; 0.9926 0.1640 0.2521; 0.0034 0.0099 0.5061; 0.1562 0.2452 0.5037; 0.9970 0.1580 0.7565; 0.9941 0.5002 0.0091; 0.9986 0.6637 0.2470; 0.1559 0.9210 0.2539; 0.9958 0.4940 0.4998; 0.9988 0.6733 0.7603; 0.1560 0.9185 0.7554; 0.5106 0.7531 0.0061; 0.5043 0.9167 0.2537; 0.5003 0.7518 0.5024; 0.5039 0.9162 0.7552; 0.8336 0.2440 0.0057; 0.6793 0.1620 0.2467; 0.8414 0.2488 0.5015; 0.6727 0.1595 0.7600; 0.6751 0.5023 0.0088; 0.8412 0.9227 0.2478; 0.6698 0.4983 0.4999; 0.8413 0.9208 0.7619", "Mg": "0.1553 0.4157 0.2623; 0.1496 0.7537 0.0019; 0.5103 0.2435 0.9951; 0.3289 0.9989 0.5148; 0.3304 0.1657 0.7563; 0.5061 0.4089 0.7621; 0.3379 0.5043 0.5114; 0.3311 0.6831 0.7629; 0.6761 0.9989 0.0038; 0.8407 0.4121 0.2516; 0.8392 0.7516 0.0113; 0.6708 0.6703 0.2475", "Hf": "0.1583 0.4128 0.7307; 0.1670 0.7536 0.4927; 0.3303 0.9923 0.9772; 0.3243 0.1620 0.2317; 0.5072 0.4170 0.2306; 0.5010 0.2511 0.4947; 0.3286 0.5000 0.9774; 0.3342 0.6746 0.2277; 0.6704 0.0013 0.4908; 0.8310 0.4101 0.7434; 0.8380 0.7503 0.4758; 0.6687 0.6722 0.7448", "N": "0.0003 0.0041 0.1969; 0.1466 0.2448 0.1961; 0.9974 0.1671 0.4452; 0.1564 0.4098 0.4816; 0.9987 0.0014 0.6961; 0.1511 0.2364 0.6946; 0.9952 0.1656 0.9467; 0.1449 0.4056 0.9444; 0.9998 0.5113 0.1957; 0.1532 0.7593 0.2209; 0.0039 0.6499 0.4439; 0.1528 0.9261 0.4453; 0.9903 0.5160 0.6923; 0.1519 0.7591 0.6997; 0.9965 0.6514 0.9438; 0.1473 0.9237 0.9454; 0.3305 0.9840 0.1978; 0.5126 0.2373 0.2167; 0.3194 0.1725 0.4450; 0.5116 0.4227 0.4458; 0.3316 0.9864 0.7304; 0.5143 0.2381 0.6987; 0.3188 0.1710 0.9784; 0.5118 0.4215 0.9773; 0.3273 0.4982 0.1931; 0.5077 0.7643 0.1952; 0.3448 0.6750 0.4441; 0.5009 0.9089 0.4454; 0.3321 0.5018 0.7376; 0.5023 0.7623 0.6917; 0.3415 0.6779 0.9811; 0.5096 0.9054 0.9439; 0.6698 0.9986 0.2238; 0.8352 0.2370 0.1954; 0.6817 0.1743 0.4422; 0.8332 0.4127 0.4710; 0.6705 0.9967 0.7009; 0.8359 0.2334 0.6930; 0.6824 0.1684 0.9443; 0.8325 0.4133 0.9524; 0.6750 0.5028 0.1967; 0.8465 0.7603 0.2334; 0.6606 0.6624 0.4686; 0.8495 0.9286 0.4450; 0.6656 0.4999 0.6926; 0.8451 0.7615 0.6932; 0.6610 0.6616 0.9514; 0.8470 0.9195 0.9475"}}, "run_times": ["one phase's search with PET-MAD, and its r²SCAN+rVV10 relaxations in our DFT code, 2 runs (96 atoms): 131 to 252 s each on 8 vCPUs (Intel Xeon).", "r²SCAN+rVV10 relaxations and responses to fields and strains, for 1 phase, in our DFT code (96 atoms): 1,044 s on 16 vCPUs (AMD EPYC).", "the phases relaxed again in r²SCAN, in our DFT code, with steps from PET-MAD (96 atoms): 50 s on 8 vCPUs (Intel Xeon).", "r²SCAN relaxations and responses to fields and strains, for 1 phase, in our DFT code (96 atoms): 1,466 s on 16 vCPUs (Intel Xeon).", "the phases relaxed again in PBEsol, in our DFT code, with steps from PET-MAD (96 atoms): 175 s on 8 vCPUs (Intel Xeon).", "PBEsol relaxations and responses to fields and strains, for 1 phase, in our DFT code (96 atoms): 1,213 s on 16 vCPUs (AMD EPYC).", "the phases relaxed again in LDA, in our DFT code, with steps from PET-MAD (96 atoms): 125 s on 8 vCPUs (Intel Xeon).", "LDA relaxations and responses to fields and strains, for 1 phase, in our DFT code (96 atoms): 462 s on 16 vCPUs (Intel Xeon).", "HSE06 relaxations and responses to fields and strains, for 1 phase, in our DFT code (96 atoms): 201 s on one H100."]}